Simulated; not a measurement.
{"formula": "Fe2TiAl", "space_group": "Fm-3m", "property": "a calculation that gave no result", "of": {"calculation": "a slab", "settings": {"faces": 3, "most_electrons": 2100, "hybrid_electrons": 1200, "states": true, "thickness": 12, "hybrid": false}, "face": "(1 1 1)", "cut": "1 of 2"}, "method": {"name": "a slab, for the crystal as relaxed in r²SCAN", "program": "dft"}, "notes": ["The remaining notes are on the crystal's structure and ground state.", "r²SCAN puts the magnetic metals Cr, Fe and Co too low in energy beside many of their compounds, so one that has been made can seem unstable, most of all where that element is among its competing phases.", "r²SCAN can give a metal moments that are too large, or that the real one lacks, and can choose the wrong order."], "caution": "The crystal's structure or ground state is in some doubt; see the notes after the results.", "structure": {"cell": {"a": 5.828}, "sites": [["Fe", "8c", 0.25, 0.25, 0.25], ["Ti", "4a", 0, 0, 0], ["Al", "4b", 0.5, 0.5, 0.5]], "relaxed_in": "r²SCAN", "starting_structure": "a calculated one from the Materials Project"}, "ground_state": {"method": "r²SCAN", "program": "dft", "energy_above_hull_meV_per_atom": 40, "magnetic_order": "ferrimagnetic"}, "notes_on_the_results": {"notes": ["The slab of (1 1 1) gave no values. A run needed more time or memory than it was given.", "The remaining notes are on the crystal's structure and ground state.", "In its magnetic order, a distortion strains the crystal by up to 0.9% and shifts atoms by up to 0.07 Å, which is averaged out in the structure that is given."]}, "run_times": {"this_calculation": ["The learned potential PET-OMat, first guess at the structure, which DFT may not use (16 atoms): 13 s on 4 vCPUs (AMD EPYC).", "The learned potential PET-OMat, screening and relaxations of candidate slabs, 3 runs (at most 96 atoms): from 23 s (1 face) to 86 s (6 faces) on 16 vCPUs (Intel Xeon), summing to 2.4 min.", "r²SCAN relaxation in a fixed cell, 2 runs (32 atoms, spin-polarised, cell with vacuum): 2.8 min (63 k-points, 9 steps) and 3.6 min (45 k-points, 6 steps) on 16 vCPUs (AMD EPYC).", "r²SCAN single point, 4 runs (spin-polarised): from 69 s (16 atoms, 1,176 k-points) to 3.5 min (32 atoms, 98 k-points, cell with vacuum) on 16 vCPUs (AMD EPYC), summing to 9.4 min.", "r²SCAN relaxation in a fixed cell, with its SCF unconverged, 4 runs (64 atoms, 30 k-points, spin-polarised, cell with vacuum): 42 min to 3.2 h each on 16 vCPUs (AMD EPYC), summing to 7.5 h.", "r²SCAN relaxation in a fixed cell, out of memory, 2 runs (64 atoms, 30 k-points, spin-polarised, cell with vacuum): 4 to 5 s each on 32 vCPUs (AMD EPYC).", "Together these used 125 vCPU-hours."]}}